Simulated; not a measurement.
{"title": "On bare rutile TiO₂(110), one Ti atom takes 4 hfac", "sort": "removal by an acid", "process": "A model of a step in thermal atomic layer etching. Materials and reagents are varied systematically, so this pair needn't be a known or workable etch.", "surface": "bare rutile TiO₂(110). The reacting atom is one of the top Ti atoms, chosen for its low coordination. It starts with 5 O as neighbours.", "notation": "Each energy is that of its equation's right side less the left, so it's negative where energy is released. What isn't in square brackets is a gas. hfac is hexafluoroacetylacetonate.", "series": [{"series": "On oxides, a metal atom takes 4 hfac", "what_changes": "the surface", "here": "bare rutile TiO₂(110)"}, {"series": "On the (110) face of a rutile dioxide, a metal atom takes 4 hfac", "what_changes": "the compound", "here": "TiO₂"}, {"series": "On bare rutile TiO₂(110), one Ti atom takes 4 of an anionic ligand", "what_changes": "the ligand", "here": "hfac"}, {"series": "On bare rutile TiO₂(110), one Ti atom takes one hfac after another", "what_changes": "their number", "here": 4}, {"series": "On oxides, a metal atom takes as many hfac as its valence", "what_changes": "the surface", "here": "bare rutile TiO₂(110)"}], "method": {"slab": "The slab was cut from the bulk crystal, with 3 trilayers, of which the lowest is held. Its back has split water, which stands in for the crystal below. For this record DFT relaxed all but the 54 held atoms of the slab's 126 (Ti₃₆H₁₂O₇₈), in a periodic cell of 10.97 by 10.97 Å at 72° (1.15 nm²) that is 30 Å high.", "dft": "Plane-wave PAW DFT in our DFT code, with a cutoff of 570 eV (around which the plane waves fade out), the Γ point alone, Gaussian smearing of 0.02 eV and a dipole correction. Each gas is one molecule in a box, at the same cutoff. Structures were converged on r²SCAN+rVV10's own forces, to 0.03 eV/Å unless a doubt says otherwise, by our optimiser, in which a learned potential only chooses the next point. Each energy is then a single point with a search for lower electronic states, magnetic ones included. The values in HSE06-D3(BJ), rev-vdW-DF2, RPBE and ωB97M-V are such single points on r²SCAN+rVV10's structures, and not those methods' own minima or saddles. RPBE has no dispersion term, so can put a state that dispersion binds, as it does a large adsorbed molecule, far too high.", "search": "Each changed surface was searched with the potential PET-MAD-S 1.6, learned from r²SCAN without spin, with D3(BJ) added, in 480 to 672 relaxations from random starts, short hot dynamics, ligands placed anew, hops of anions and hops of protons. Only forms in which every ligand is whole and bonded to the reacting atom, and no other metal atom has moved by over 1.6 Å, were counted. Those counts include a deeper search, from new starts and with more moves of anions, for the surface with 3 hfac on its Ti atom and 3 H on its O atoms, the surface with 4 hfac on its Ti atom and 4 H on its O atoms and the surface without its Ti atom and with 4 H in its place. The vacancy was also searched without the limit on moves, which gained 0.1 eV at most. More starts were then made from these states' forms and their relatives' (with other ligands, or more or fewer, on this slab or a like one), and most were first relaxed and ranked with a second learned potential. Such a start led DFT to the given form of [the surface with 4 hfac on its Ti atom and 4 H on its O atoms]. This record's counts and times leave out that ranking, and the starts that weren't kept. Molecules' shapes and spins were searched with the learned potential OrbMol-v2. DFT relaxed the lowest one or few of each, and its own lowest is given. A lower form may exist.", "crystal": "The bulk crystal is TiO₂ in the space group P4_2/mnm, relaxed in r²SCAN+rVV10, with a 4×4×7 mesh of k-points."}, "known_errors": ["This sort missed our check against whether acetylacetone etches oxide powders continuously, a little or not at all, which tests only an order. Over 9 cases, the energy of an atom's whole removal from one flat face in r²SCAN+rVV10 put 7 of 20 like pairs (35%) in the measured order, where the mark was 75% and chance gives 50%. So these energies alone don't tell which oxides an acid etches. No other acid was tested. Split afterwards, 4 of 6 pairs of one valence were right, but only 3 of the other 14. The likely reason is that these energies lack the entropy of the gas that is used up, and so favour a metal that takes more ligands.", "A search with twice the effort and another seed led DFT to a form of one of the changed surfaces over 0.1 eV lower in 11 of 46 repeated cases (by up to 1.33 eV). Those repeats were made without any deeper search. On halides, slabs with 1.5 to 2.1 times the atoms changed 12 cases' energies by 0.076 eV on average (2.1% of their mean size), and by at most 0.22. VASP, on the same structures and where it found the same total moments, changed 26 cases' energies by 0.035 eV on average (1.3% of their mean size), and by at most 0.18. A finer k-mesh changed 24 cases' energies by 0.007 eV on average (0.2% of their mean size), and by at most 0.08.", "With two or more ligands on the atom, one search alone can miss a far lower form. ", "Molecules and crystals passed our check of the changes between like cases, against measured or tabulated enthalpies, which include the vibrations that these energies lack. r²SCAN+rVV10's mean errors, with their shares of the enthalpies' mean size, were 0.17 eV (5%) for 19 sublimations of halides, 0.10 eV (9%) for 13 gaseous dimers and adducts, 0.31 eV (33%) for 9 gas reactions that each exchange two to four F for Cl (half of it from InF₃ alone) and 0.33 eV (35%) for 4 reactions that form gaseous acetylacetonates. In the first two groups its values mostly lie above the enthalpies. On r²SCAN+rVV10's structures the four shares were 4, 8, 50 and 52% in HSE06-D3(BJ); 11, 10, 39 and 46% in rev-vdW-DF2; 43, 42, 41 and 53% in RPBE; 4, 5, 35 and 24% in ωB97M-V.", "Energies are electronic ones, extrapolated to no smearing, with no zero-point, thermal or entropy terms and no spin–orbit coupling. They hold for this slab and coverage, and the slab's size wasn't varied for this case.", "These are differences between minima. No barrier was calculated, nor any decomposition of the ligands, and each gas is the one written molecule, though some would condense or form larger ones."], "doubts": ["Some of these results are doubtful; see the notes after them."], "values": [{"quantity": "energy to take up the last ligand from its acid", "definition": "[the surface with 3 hfac on its Ti atom and 3 H on its O atoms] + Hhfac → [the surface with 4 hfac on its Ti atom and 4 H on its O atoms]", "eV": {"r²SCAN+rVV10": -0.57, "HSE06-D3(BJ)": -0.22, "rev-vdW-DF2": -0.23, "ωB97M-V": -0.75}}, {"quantity": "energy for the atom to leave with its ligands", "definition": "[the surface with 4 hfac on its Ti atom and 4 H on its O atoms] → [the surface without its Ti atom and with 4 H in its place] + Ti(hfac)₄", "eV": {"r²SCAN+rVV10": 2.57, "HSE06-D3(BJ)": 2.16, "rev-vdW-DF2": 1.52, "RPBE": -3.39, "ωB97M-V": 2.86}, "agreement": "The 4 methods with dispersion agree on the sign, and span 1.34 eV, or 52% of r²SCAN+rVV10's value. RPBE, without dispersion, has the opposite sign to r²SCAN+rVV10."}, {"quantity": "energy of the whole removal from this site", "definition": "[the starting surface] + 4 Hhfac → [the surface without its Ti atom and with 4 H in its place] + Ti(hfac)₄", "eV": {"r²SCAN+rVV10": -1.92, "HSE06-D3(BJ)": -1.09, "rev-vdW-DF2": -1.43, "RPBE": 0.32, "ωB97M-V": -1.77}, "agreement": "The 4 methods with dispersion agree on the sign, and span 0.83 eV, or 43% of r²SCAN+rVV10's value. RPBE, without dispersion, has the opposite sign to r²SCAN+rVV10."}, {"quantity": "energy of the whole removal from the bulk crystal", "definition": "[one Ti atom's share of the bulk crystal] + 4 Hhfac → Ti(hfac)₄ + 2 H₂O", "eV": {"r²SCAN+rVV10": -0.04, "HSE06-D3(BJ)": 0.62, "rev-vdW-DF2": 0.08, "RPBE": 0.75, "ωB97M-V": 0.13}, "agreement": "The 4 methods with dispersion disagree on the sign, and span 0.66 eV. RPBE, without dispersion, has the opposite sign to r²SCAN+rVV10."}], "notes": ["In the search for the surface with 3 hfac on its Ti atom and 3 H on its O atoms, the learned potential met a form 1.35 eV below its own lowest, in which a ligand was no longer bonded to the reacting atom, and which DFT didn't calculate. That form was passed over, so the state may be metastable.", "With 3 hfac, the Ti atom has moved 2.3 Å from its site, and is already partly removed.", "With 4 hfac, the Ti atom has moved 5.9 Å from its site, and is already partly removed."], "states": {"about": "All of these are r²SCAN+rVV10's, unless a key names another method. An atom's number is its place in the cell, and a bonded neighbour is any atom within about 1.3 times the sum of the covalent radii. A slab's gap and edges are those of the whole thin slab at its k-points, surface states and underside included, so they aren't the material's own. Where a molecule has no bound empty level, its LUMO is a state of its box. The dipole is the whole cell's, and is positive where its positive end is on top. Numbers differ from state to state. Positions are those of the reacting atom, its ligands and their bonded neighbours, or of the atoms around a vacancy, with the vacuum along +z.", "each": [{"state": "the starting surface", "formula": "Ti₃₆H₁₂O₇₈", "bonded_neighbours_Å": {"Ti98": "O86 1.79, O110 1.94, O109 1.94, O119 1.94, O118 1.94"}, "bonds_that_tie_it_to_the_surface_Å": {"Ti98": [1.79, 1.94, 1.94, 1.94, 1.94]}, "bader_charges_e": {"Ti98": 2.33}, "gap_eV": {"r²SCAN+rVV10": 2.27, "HSE06-D3(BJ)": 3.43}, "band_edges_from_the_vacuum_eV": {"r²SCAN+rVV10": {"highest_filled": -7.53, "lowest_empty": -5.26}, "HSE06-D3(BJ)": {"highest_filled": -8.27, "lowest_empty": -4.84}}, "dipole_e_Å": -0.52}, {"state": "the surface with 3 hfac on its Ti atom and 3 H on its O atoms", "formula": "Ti₃₆C₁₅H₁₈O₈₄F₁₈", "other_starts_relaxed_by_dft_lie_higher_by_eV": [0.07, 0.13], "bonded_neighbours_Å": {"Ti98": "O125 1.89, O118 1.90, O119 1.93, O170 1.96, O144 2.05, O127 2.05", "H141": "O124 0.98", "H142": "O123 0.97", "H143": "O109 0.98"}, "bonds_that_tie_it_to_the_surface_Å": {"Ti98": [1.89, 1.9, 1.93]}, "ligands'_bonds_to_metal_atoms_Å": ["hfac: O144–Ti98 2.05", "hfac: O158–Ti97 2.02, O170–Ti98 1.96"], "rise_from_its_starting_place_Å": 1.86, "bader_charges_e": {"Ti98": 2.37, "O127": -1.22, "O139": -1.21, "O144": -1.21, "O156": -1.19, "O158": -1.22, "sum over the ligands": -2.08}, "gap_eV": {"r²SCAN+rVV10": 1.78, "HSE06-D3(BJ)": 2.65}, "dipole_e_Å": -0.41}, {"state": "the surface with 4 hfac on its Ti atom and 4 H on its O atoms", "formula": "Ti₃₆C₂₀H₂₀O₈₆F₂₄", "other_starts_relaxed_by_dft_lie_higher_by_eV": [0.08, 0.18, 0.21, 0.26], "bonded_neighbours_Å": {"Ti98": "O121 1.81, O185 1.90, O145 1.94, O159 1.95, O157 2.14, O143 2.18", "H127": "O110 0.98", "H128": "O118 0.97", "H129": "O124 0.96", "H130": "O126 0.97"}, "bonds_that_tie_it_to_the_surface_Å": {"Ti98": [1.81]}, "ligands'_bonds_to_metal_atoms_Å": ["hfac: O131–Ti101 2.10, O143–Ti98 2.18", "hfac: O145–Ti98 1.94, O157–Ti98 2.14", "hfac: O159–Ti98 1.95, O171–Ti99 2.29", "hfac: O185–Ti98 1.90"], "rise_from_its_starting_place_Å": 3.33, "bader_charges_e": {"Ti98": 2.36, "O131": -1.21, "O143": -1.25, "O145": -1.17, "O157": -1.19, "O159": -1.21, "O173": -1.14, "sum over the ligands": -2.72}, "gap_eV": {"r²SCAN+rVV10": 1.99, "HSE06-D3(BJ)": 3.13}, "band_edges_from_the_vacuum_eV": {"r²SCAN+rVV10": {"highest_filled": -7.25, "lowest_empty": -5.26}, "HSE06-D3(BJ)": {"highest_filled": -7.96, "lowest_empty": -4.83}}, "dipole_e_Å": -0.49}, {"state": "Hhfac", "formula": "C₅H₂O₂F₆", "bonded_neighbours_Å": {"H1": "O14 1.01"}, "bader_charges_e": {"H1": 0.65, "O14": -1.16}}, {"state": "the surface without its Ti atom and with 4 H in its place", "formula": "Ti₃₅H₁₆O₇₈", "other_starts_relaxed_by_dft_lie_higher_by_eV": [0.09, 0.17], "bonded_neighbours_Å": {"H126": "O121 0.96", "H127": "O108 0.97", "H128": "O118 0.97", "H129": "O122 0.96", "O86": "Ti68 1.83, Ti67 1.84", "O108": "H127 0.97, Ti97 1.98, Ti102 2.01", "O118": "H128 0.97, Ti98 1.96, Ti106 2.03", "O117": "Ti97 1.78, Ti105 1.89", "O109": "Ti98 1.80, Ti103 1.87"}, "gap_eV": {"r²SCAN+rVV10": 2.26, "HSE06-D3(BJ)": 3.42}, "dipole_e_Å": -0.21}, {"state": "Ti(hfac)₄", "formula": "TiC₂₀H₄O₈F₂₄", "other_starts_relaxed_by_dft_lie_higher_by_eV": [0.0], "bonded_neighbours_Å": {"Ti1": "8 O at 2.00 to 2.17"}, "bader_charges_e": {"Ti1": 2.38, "O2": -1.16, "O14": -1.16, "O16": -1.16, "O28": -1.16, "O30": -1.16, "O42": -1.16, "O44": -1.16, "O56": -1.16}, "homo_lumo_gap_eV": {"r²SCAN+rVV10": 2.43, "HSE06-D3(BJ)": 3.27}}, {"state": "H₂O", "formula": "H₂O", "bonded_neighbours_Å": {"H1": "O2 0.96"}, "bader_charges_e": {"H1": 0.57, "O2": -1.14}}]}, "notes_on_the_results": {"doubts": ["Binding on this face swings with the number of layers. On the bare slab, split water is bound about 0.1 eV (8%) more strongly than the mean for six and seven layers, and NH₃ within 2% of it. The slab's highest filled level lies in its lower half, about 0.3 eV inside the upper half's gap.", "In the surface with 3 hfac on its Ti atom and 3 H on its O atoms the ligands come within 2.5 Å of their periodic images, so its energy is that of a crowded layer.", "In the surface with 4 hfac on its Ti atom and 4 H on its O atoms the ligands come within 2.5 Å of their periodic images, so its energy is that of a crowded layer."]}, "run_times": ["r²SCAN+rVV10 relaxation in our DFT code, with the learned potential PET-MAD choosing the steps, 16 runs (126 to 186 atoms): 40 to 1,174 s each on 16 vCPUs (AMD EPYC, Intel Xeon, Intel Xeon 6975P-C).", "r²SCAN+rVV10 single point in our DFT code, with a search for lower electronic states, 16 runs (126 to 186 atoms): 74 to 702 s each on 16 vCPUs (AMD EPYC, AMD EPYC 9755, Intel Xeon).", "search for low forms with the learned potential PET-MAD and D3(BJ), 11 runs (129 to 186 atoms): 2,153 to 6,318 s each on 16 vCPUs (AMD EPYC, Intel Xeon).", "search for low forms with the learned potential PET-MAD and D3(BJ) (126 atoms): 2,694 s on 32 vCPUs (AMD EPYC).", "rev-vdW-DF2 single point in our DFT code, with a search for lower electronic states, 5 runs (126 to 186 atoms): 41 to 186 s each on 16 vCPUs (AMD EPYC, AMD EPYC 9755, Intel Xeon).", "RPBE single point in our DFT code, with a search for lower electronic states, 5 runs (126 to 186 atoms): 26 to 141 s each on 16 vCPUs (AMD EPYC, AMD EPYC 9755, Intel Xeon).", "HSE06-D3(BJ) single point in our DFT code, with a search for lower electronic states, 3 runs (126 to 129 atoms): 18 to 21 s each on one H200.", "ωB97M-V single point in our DFT code, with a search for lower electronic states, 2 runs (126 to 186 atoms): 35 to 45 s each on one H100.", "HSE06-D3(BJ) single point in our DFT code, with a search for lower electronic states (171 atoms): 1,080 s on 16 vCPUs (AMD EPYC 9755).", "ωB97M-V single point in our DFT code, with a search for lower electronic states (171 atoms): 1,773 s on 16 vCPUs (AMD EPYC).", "HSE06-D3(BJ) single point in our DFT code, with a search for lower electronic states (186 atoms): 22 s on one H100.", "search for a molecule's low forms with the learned potential OrbMol-v2, 3 runs (3 to 57 atoms): 8 to 916 s each on 8 vCPUs (AMD EPYC).", "r²SCAN+rVV10 relaxation of a molecule in our DFT code, with the learned potential OrbMol-v2 choosing the steps, 4 runs (3 to 57 atoms): 14 to 509 s each on 16 vCPUs (AMD EPYC).", "r²SCAN+rVV10 single point of a molecule in our DFT code, with a search for lower electronic states (15 atoms): 29 s on 16 vCPUs (AMD EPYC).", "rev-vdW-DF2 single point of a molecule in our DFT code, with a search for lower electronic states, 2 runs (15 to 57 atoms): 20 to 128 s each on 16 vCPUs (AMD EPYC, Intel Xeon).", "RPBE single point of a molecule in our DFT code, with a search for lower electronic states, 2 runs (15 to 57 atoms): 13 to 39 s each on 16 vCPUs (AMD EPYC).", "HSE06-D3(BJ) single point of a molecule in our DFT code, with a search for lower electronic states, 2 runs (15 to 57 atoms): 14 to 19 s each on one H200.", "ωB97M-V single point of a molecule in our DFT code, with a search for lower electronic states, 2 runs (15 to 57 atoms): 22 to 44 s each on one H200.", "ωB97M-V single point in our DFT code, with a search for lower electronic states, 2 runs (129 atoms): 35 to 38 s each on one H200.", "a run of our DFT code that needed more memory, 2 runs (57 atoms): 140 to 156 s each on 16 vCPUs (AMD EPYC).", "r²SCAN+rVV10 single point of a molecule in our DFT code, with a search for lower electronic states, 2 runs (57 atoms): 160 to 178 s each on 32 vCPUs (AMD EPYC, Intel Xeon).", "r²SCAN+rVV10 single point of a molecule in our DFT code, with a search for lower electronic states (3 atoms): 32 s on 8 vCPUs (AMD EPYC).", "rev-vdW-DF2 single point of a molecule in our DFT code, with a search for lower electronic states (3 atoms): 18 s on 8 vCPUs (AMD EPYC).", "RPBE single point of a molecule in our DFT code, with a search for lower electronic states (3 atoms): 11 s on 8 vCPUs (AMD EPYC).", "HSE06-D3(BJ) single point of a molecule in our DFT code, with a search for lower electronic states (3 atoms): 20 s on 8 vCPUs (AMD EPYC).", "ωB97M-V single point of a molecule in our DFT code, with a search for lower electronic states (3 atoms): 66 s on 8 vCPUs (AMD EPYC).", "r²SCAN+rVV10 single point of the bulk crystal in our DFT code, with a search for lower electronic states (6 atoms): 6 s on 16 vCPUs (AMD EPYC).", "rev-vdW-DF2 single point of the bulk crystal in our DFT code, with a search for lower electronic states (6 atoms): 5 s on 16 vCPUs (AMD EPYC).", "RPBE single point of the bulk crystal in our DFT code, with a search for lower electronic states (6 atoms): 4 s on 16 vCPUs (AMD EPYC).", "HSE06-D3(BJ) single point of the bulk crystal in our DFT code, with a search for lower electronic states (6 atoms): 14 s on one H100.", "ωB97M-V single point of the bulk crystal in our DFT code, with a search for lower electronic states (6 atoms): 13 s on one H200."]}